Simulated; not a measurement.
{"series": "Adatoms on one layer of pseudomorphic Ta on W(110)", "what_changes": "the adatom", "about": "These values are gathered from the members' own records, and the series may have further members that aren't given here. A pair of members is compared in the methods that have both. The methods disagree on it if two put it in opposite orders, each by more than any stated margin, and it's otherwise too close to tell if one is within that margin. Signs are counted likewise. A percentage is null where the mean size is within the margin. Agreement between methods doesn't show that they're right.", "quantities": [{"quantity": "barrier for hopping, in the easiest direction, in eV", "methods_and_checks": ["Plane-wave PAW in the DFT code. Sites and paths were searched on a learned potential that was corrected to each member's first method, and were converged in every semilocal one, while any hybrid's values are single points. A barrier for hopping is the highest saddle on the lowest route that was found from the adatom's lowest site to a copy of it, less that site's energy. On flat faces, mostly of metals, r²SCAN+rVV10's barriers have a median error of 26% against 87 measurements, which misses our mark of 20%. No strained, capped, alloyed or partly covered metal was among them."], "members": [{"member": "Cu", "r²SCAN+rVV10": 0.287, "PBEsol": 0.301, "RPBE": 0.246}, {"member": "Mo", "r²SCAN+rVV10": 0.45, "PBEsol": 0.517, "RPBE": 0.487}, {"member": "Ru", "r²SCAN+rVV10": 0.722, "PBEsol": 0.742, "RPBE": 0.697}, {"member": "W", "note": "Its own record lists a doubt.", "r²SCAN+rVV10": 0.606, "PBEsol": 0.643, "RPBE": 0.618}], "agreement": {"margin": 0.02, "all methods": {"on_each_member's_sign": {"agree": 4, "disagree": 0}, "on_each_pair's_order": {"agree": 6, "disagree": 0}}, "PBEsol against r²SCAN+rVV10": {"on_each_member's_sign": {"agree": 4, "disagree": 0}, "on_each_pair's_order": {"agree": 6, "disagree": 0}, "mean_difference": 0.0345, "mean_absolute_difference_as_percent_of_the_mean_size": 6.7, "mean_absolute_difference_in_changes_between_members_as_percent_of_their_mean_size": 12.0}, "RPBE against r²SCAN+rVV10": {"on_each_member's_sign": {"agree": 4, "disagree": 0}, "on_each_pair's_order": {"agree": 6, "disagree": 0}, "mean_difference": -0.00425, "mean_absolute_difference_as_percent_of_the_mean_size": 5.6, "mean_absolute_difference_in_changes_between_members_as_percent_of_their_mean_size": 18.5}}}, {"quantity": "adsorption energy, in eV", "methods_and_checks": ["Plane-wave PAW in the DFT code. Sites and paths were searched on a learned potential that was corrected to each member's first method, and were converged in every semilocal one, while any hybrid's values are single points. An adsorption energy is from the clean slab and the free atom, and is negative where the atom binds. Against 26 measured adsorption energies of metal atoms, nearly all on metals, r²SCAN+rVV10's median error is 26% (0.53 eV; always guessing the measured median gives 15%), and it binds too strongly in 21. That misses our mark of 10%."], "members": [{"member": "Cu", "r²SCAN+rVV10": -3.984, "PBEsol": -3.939, "RPBE": -3.17}, {"member": "Mo", "r²SCAN+rVV10": -4.244, "PBEsol": -5.28, "RPBE": -4.155}, {"member": "Ru", "r²SCAN+rVV10": -6.578, "PBEsol": -7.471, "RPBE": -6.106}, {"member": "W", "note": "Its own record lists a doubt.", "r²SCAN+rVV10": -5.81, "PBEsol": -6.634, "RPBE": -5.472}], "agreement": {"margin": 0.02, "all methods": {"on_each_member's_sign": {"agree": 4, "disagree": 0}, "on_each_pair's_order": {"agree": 6, "disagree": 0}}, "PBEsol against r²SCAN+rVV10": {"on_each_member's_sign": {"agree": 4, "disagree": 0}, "on_each_pair's_order": {"agree": 6, "disagree": 0}, "mean_difference": -0.677, "mean_absolute_difference_as_percent_of_the_mean_size": 13.6, "mean_absolute_difference_in_changes_between_members_as_percent_of_their_mean_size": 35.4}, "RPBE against r²SCAN+rVV10": {"on_each_member's_sign": {"agree": 4, "disagree": 0}, "on_each_pair's_order": {"agree": 6, "disagree": 0}, "mean_difference": 0.428, "mean_absolute_difference_as_percent_of_the_mean_size": 8.3, "mean_absolute_difference_in_changes_between_members_as_percent_of_their_mean_size": 24.7}}}]}